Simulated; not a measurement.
{"formula": "VRh2Al3", "space_group": "P4/mmm", "property": "plasma frequency and Fermi velocity", "method": {"name": "r²SCAN", "program": "The DFT code and BoltzTraP2 26.3.1", "known_error": "In our tests on 28 metals, its plasma frequencies missed the measured ones by 13% in the median and were mostly too high, most of all in the magnets Fe and FeSn, at 1.7 and 2.6 times the measured."}, "notes": ["BoltzTraP2 interpolated the bands from 302 irreducible k-points. The sums over the Fermi surface are at 300 K, without spin–orbit coupling. The plasma frequency is Drude's, unscreened. All electrons are taken to have one mean free path λ, which isn't calculated. Correlations that make electrons heavier are left out.", "These are the figures of the magnetic order that is given, and can change much with that order."], "caution": "The crystal's structure or ground state is in some doubt; see the notes after the results.", "values": {"plasma_frequency_eV": 3.13, "rms_fermi_velocity_1e5_m_per_s": 3.23, "resistivity_times_mean_free_path_1e-16_ohm_m2": 18.4, "lowest_plasma_frequency_eV": 2.48, "highest_plasma_frequency_eV": 3.41, "resistivity_times_mean_free_path_along_best_axis_1e-16_ohm_m2": 14.7, "resistivity_times_mean_free_path_along_worst_axis_1e-16_ohm_m2": 36.5}, "structure": {"cell": {"a": 2.977, "c": 9.275}, "sites": [["V", "1a", 0, 0, 0], ["Rh", "2g", 0, 0, 0.3385], ["Al", "1d", 0.5, 0.5, 0.5], ["Al", "2h", 0.5, 0.5, 0.1792]], "relaxed_in": "r²SCAN", "starting_structure": "a calculated one from the Alexandria database"}, "ground_state": {"method": "r²SCAN", "program": "dft", "energy_above_hull_meV_per_atom": 53, "magnetic_order": "antiferromagnetic"}, "notes_on_the_results": {"notes": ["The plasma frequency is 3.41 eV in the ab plane and 2.48 along c, with a root mean square of 3.13. On their own k-mesh, these sums have 0.49 states per eV and atom at the Fermi level.", "The resistivity times λ is 14.7 × 10⁻¹⁶ Ω m² in the ab plane and 36.5 along c, with a harmonic mean of 18.4.", "The remaining notes are on the crystal's structure and ground state.", "Only some starts reach its moments, and DFT often gives such a metal moments that the real one lacks, so this one's may not be real."]}, "run_times": {"this_property": ["r²SCAN single point with band energies, 5 runs (12 atoms, 576 k-points, spin-polarised): from 12 s (bands at 60 k-points) to 22 s (bands at 320 k-points) on 16 vCPUs (AMD EPYC), summing to 85 s.", "BoltzTraP2, band interpolation and Boltzmann transport, 3 runs (12 atoms, 22 bands): from 8 s (60 irreducible k-points) to 11 s (302 irreducible k-points) on 4 vCPUs (AMD EPYC), summing to 30 s.", "Together these used 25 vCPU-minutes."]}}